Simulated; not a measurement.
{"formula": "Ag2GaAlO4", "space_group": "I-4", "property": "piezoelectric response", "method": {"name": "r²SCAN, from the Berry phases and stresses of strained cells, the Born charges and the vibrations at Γ, at 0 K", "program": "dft", "known_error": "In our tests of r²SCAN on three crystals like wurtzite, d₃₃ was 2 to 20% from the measured one, and a soft crystal's coefficients, or those whose electrons' and atoms' parts largely cancel, can be much further off."}, "notes": ["The coefficients are the independent ones of one domain, in Voigt's notation, with x along a and y in the plane of a and b. e is for a held strain, and d for a free crystal. Both change sign in the inverted crystal.", "The remaining notes are on the crystal's structure and ground state.", "r²SCAN puts Cu's and Ag's filled d levels too high, so such a compound's gap is typically 0.8 to 1.5 eV too narrow, and can close."], "structure": {"cell": {"a": 5.042, "c": 8.234}, "sites": [["Ag", "2a", 0, 0, 0], ["Ag", "2c", 0, 0.5, 0.25], ["Ga", "2b", 0, 0, 0.5], ["Al", "2d", 0, 0.5, 0.75], ["O", "8g", 0.1529, 0.2563, 0.6285]], "relaxed_in": "r²SCAN", "starting_structure": "a calculated one from the Alexandria database"}, "values": {"largest_longitudinal_e_C_per_m2": 0.39, "largest_longitudinal_d_pC_per_N": 10.5, "largest_shear_d_pC_per_N": 25.0, "size_of_hydrostatic_d_pC_per_N": 0.0, "largest_longitudinal_g_mV_m_per_N": 106, "largest_thickness_coupling_k2_percent": 1.0, "largest_shear_thickness_coupling_k2_percent": 11.9, "largest_clamped_film_e31f_C_per_m2": 0.63, "largest_harvesting_figure_GPa": 4.3, "e_C_per_m2": {"e14": 0.42, "e15": 0.01, "e31": -0.18, "e36": 0.15}, "d_pC_per_N": {"d14": 25.0, "d15": 0.5, "d31": -5.0, "d36": 3.5}, "elastic_constants_GPa": {"C11": 157, "C12": 121, "C13": 107, "C33": 126, "C44": 16.7, "C66": 39.7, "C16": -0.9}}, "ground_state": {"method": "r²SCAN", "program": "dft", "energy_above_hull_meV_per_atom": 90, "magnetic_order": "none"}, "notes_on_the_results": {"notes": ["The longitudinal e is largest in size along (x, y, z) = (0.53, 0.62, 0.58), at +0.39 C/m². Of that, −0.61 comes from the electrons with the atoms held, and +1.00 from the atoms' shifts.", "A plate's most nearly longitudinal thickness vibration has a coupling k² of up to 1.0%, with the plate's normal along (x, y, z) = (0.51, 0.62, 0.60). Along it, the static permittivity with the cell held is 10.5, and the stiffness against stretching is 154 GPa. A shear thickness vibration's k² is up to 11.9%, with the normal along (x, y, z) = (0.71, 0.71, 0.00). Its motion is along (x, y, z) = (0.00, 0.00, 1.00), with an e of 0.42 C/m² in size and a stiffness at zero field of 16.7 GPa. The static permittivity along that normal is 8.8.", "In a film that its substrate holds in the plane, the transverse coefficient e₃₁,f, which is the charge on its faces for a stretch in the plane, is up to 0.63 C/m² in size, with the film's normal along (x, y, z) = (0.46, 0.70, 0.55). With that normal, e₃₁,f is −0.63 C/m² for a stretch along (x, y, z) = (0.73, 0.06, −0.69), against −0.30 for one across that. Of the −0.63, +0.75 comes from the electrons with the atoms held, and −1.38 from the atoms' shifts. The harvesting figure e₃₁,f²/ε is up to 4.3 GPa, with the normal along (x, y, z) = (0.47, 0.72, 0.51), where the film's relative permittivity is 10.2.", "In size, the largest longitudinal d is 10.5 pC/N, along (x, y, z) = (0.53, 0.62, 0.58). The largest voltage coefficient g of a plate with electrodes on its faces, which is d over the free crystal's permittivity, both along its normal, is 106 mV m/N, along (x, y, z) = (0.55, 0.64, 0.53). The largest shear coefficient of any cut is 25.0 pC/N in size, with the field along a, and the shear in the plane normal to the field. The crystal isn't polar, so an equal pressure on all sides gives no polarisation."]}, "run_times": {"this_property": ["r²SCAN DFPT Γ-point phonons, permittivity and Born charges with their ground state (8 atoms, 6×6×6 k-mesh, further k-points of its own for the field's response): 46 s on 16 vCPUs (AMD EPYC).", "r²SCAN single point with Berry-phase polarisation, 5 runs (8 atoms, 7×7×7 k-mesh): 12 to 27 s each on 4 vCPUs (AMD EPYC), summing to 1.7 min.", "Together these used 19 vCPU-minutes."]}}